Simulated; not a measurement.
{"formula": "Ba2MnSbO6", "space_group": "I4/mmm", "property": "band gap", "method": {"name": "HSE06, without phonons or spin–orbit coupling, but for the values that name the coupling", "program": "dft", "known_error": "In our tests on 44 magnetic insulators of 3d metals, HSE06 missed the measured gap, mostly an edge of absorption, by 0.7 eV on average, and was usually too wide."}, "notes": ["Those differ slightly, which adds to the error of any difference between the runs, and can by itself fail a check.", "The least direct gap is taken within one spin.", "HSE06's band edges were sought on its k-mesh, at points where the ground state's bands lie at or near their edges, and where its own levels pointed to a narrower gap. So a place that symmetry doesn't fix is usually taken from those bands, and is only rough.", "HSE06 can hold up moments and open a false gap in a compound that is really a metal, as many with one d electron or a mixed valence are.", "That is with the moments along c, and is only an estimate, since a magnet's band edges may be other states in the two methods.", "Coordinates of k are in the reciprocal axes of the conventional cell.", "The remaining notes are on the crystal's structure and ground state.", "r²SCAN+U can choose the wrong magnetic order, or give one to a crystal that really has none.", "With a U, an order of the d orbitals can distort a crystal far more than it really does."], "structure": {"cell": {"a": 5.624, "c": 8.524}, "sites": [["Ba", "4d", 0, 0.5, 0.25], ["Mn", "2a", 0, 0, 0], ["Sb", "2b", 0, 0, 0.5], ["O", "4e", 0, 0, 0.271], ["O", "8h", 0.2454, 0.2454, 0]], "relaxed_in": "r²SCAN+U (U = 1.7 eV on Mn)", "starting_structure": "a calculated one from the Open Quantum Materials Database"}, "values": {"band_gap_eV": 1.69, "gap_type": "indirect", "valence_top_at": "Γ", "conduction_bottom_at": "near k = (0.5, 0.5, 0.5)", "least_direct_gap_eV": 2.43, "least_direct_gap_at": "near k = (0.5, 0.5, 0.5)", "band_gap_with_spin_orbit_eV": 1.69, "sizes_of_the_largest_moments_within_atomic_spheres_μB": {"Mn": 3.36}}, "ground_state": {"method": "r²SCAN+U", "program": "dft", "energy_above_hull_meV_per_atom": 0, "band_gap_eV": 0.57, "band_gap_with_spin_orbit_eV": 0.57, "magnetic_order": "ferromagnetic"}, "notes_on_the_results": {"notes": ["Both edges belong to the majority spin.", "Spin–orbit coupling doesn't change the gap in r²SCAN+U on this structure, and so is taken not to change HSE06's.", "The remaining notes are on the crystal's structure and ground state.", "The gap depends on the magnetic order: on the k-points of the final runs in r²SCAN+U, an order with opposed spins at +13.6 meV per Mn has a gap about 0.7 eV wider than the given order's.", "The search for its ground state included starts in which octahedra of Mn had been given a Jahn–Teller distortion, and the lowest state came from those. Other distortions weren't searched for, so the crystal may be unstable against one.", "Its competing phases had fewer starts in their searches, so one with Mn may have a lower state too, which would raise the energy above the hull."]}, "run_times": {"this_property": ["HSE06 single point with band energies (10 atoms, 48 k-points, bands at 2 k-points, spin-polarised): 28 s on 16 vCPUs (Intel Xeon).", "PBEsol+U single point (10 atoms, 16 k-points, spin-polarised): 5 s on 4 vCPUs (Intel Xeon).", "PBEsol+U single point (10 atoms, 16 k-points, spin-polarised): 6 s on 16 vCPUs (Intel Xeon).", "PBEsol+U search for the lowest filling of the orbitals (10 atoms, 16 k-points, spin-polarised, light settings): 5 s on 4 vCPUs (Intel Xeon).", "HSE06 single point with band energies (10 atoms, 48 k-points, bands at 2 k-points, spin-polarised): 80 s on 16 vCPUs (Intel Xeon).", "Together these used 31 vCPU-minutes."]}}